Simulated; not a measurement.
{"property": "core-level binding energies and their shifts (XPS)", "surface": "amorphous Al₂O₃ with 7.2 OH per nm²", "species": "AlHMe2 (hydridodimethylaluminium), adsorbed whole. Its Al is bonded to 1 O of the surface. Within the slab 1 O–H bond opened and 1 O–H bond formed.", "structure_from": "r²SCAN+rVV10 in our DFT code relaxed it, after a search with a learned potential. It's the lowest structure found in which the adsorbate stays whole, and its reactions, which may lead lower, weren't searched for. In that functional it lies at -2.14 eV from the clean slab and the free adsorbate.", "series": ["Core levels after adsorption of compounds of Al on amorphous Al₂O₃ with 7.2 OH per nm², changing the ligands", "Core levels after adsorption of AlHMe2 on hydroxylated amorphous oxides, changing the oxide"], "slab": "The slab was cut from a glass that the learned potential PET-MAD-S 1.6 quenched from the melt, and that r²SCAN+rVV10 relaxed to zero stress. Its lower part is held, and carries three split water molecules. That potential placed the water, and annealed the slab, and r²SCAN+rVV10 then chose among several forms. Here its cell has 37 Al, 61 O, 21 H and 2 C in all, on 1.11 nm², which makes 0.90 of the added species per nm². This is one patch of 1.1 nm² of one glass, whose sites differ from each other and from other patches'. The clean face is metastable, as a rearranged form of a slab of 111 atoms lies about 1.0 eV lower in r²SCAN+rVV10.", "definition": "A binding energy is the energy that takes one electron out of that atom's core shell, with the other electrons relaxed and the nuclei held, as in the main line of an X-ray photoelectron spectrum (XPS). It counts from the clean face's vacuum level, with the substrate's own lines held where they are on the clean face, as spectra are aligned in practice. A measured spectrum counts from the sample's Fermi level, and so lies several eV lower, so it's the distances between the lines here, the substrate's included, that compare with one. A shift is this line less the other, so that a positive one is a higher binding energy. Its initial-state part is the change in the depth of the shell's Kohn–Sham level without a hole, and its final-state part is the rest, which is negative where the hole is better screened. Satellites, multiplets and vibrations are left out.", "method": "Plane-wave PAW DFT in VASP 6.6.1, in r²SCAN, HSE06 and PBEsol, all on that one structure, with a cutoff of 450 eV, real-space projectors, Gaussian smearing of 0.05 eV, the Γ point, and the Coulomb kernel cut off across the vacuum. The PAW files are Al_GW, O, H and C. Each energy is the difference of two self-consistent total energies, with and without the hole (ΔSCF). The hole is spherical and has no spin, and the rest of the core is frozen. The runs have no spin. The electron leaves the slab. Our own classical correction turns the thin slab, with a hole in every cell, into a thick solid with one hole. It treats the hole as a charge in a layered dielectric (after Komsa and Pasquarello, Phys. Rev. Lett. 110, 095505, 2013), whose permittivity is the slab's own answer to a field in r²SCAN. With a hole the bands' fillings are held, with few or no empty bands, so VASP's warnings of too few bands and of their order are expected. The energy is minimised until a step gains under 3 meV, or for at most 16 steps (twice, if those still gain over 30), in PBEsol from the ground state's orbitals, and then in each other functional from the last one's. That aims at the state which grows out of the ground state, though where the hole pulls an empty level down, electrons can drift into it. Charges are Bader's, from critic2, and count the hole's own. They're only a rough guide to a shift, since a hole makes its atom's basin swell, and the border between two atoms of one element moves easily. So a species' gain of Bader electrons overstates what the hole draws from the slab, most of all where its atom is bonded to the surface. A bond here is a distance within about 0.4 Å of the sum of two covalent radii.", "scale": "The calculation gives only differences, so each functional is made to match one measured line of each element, which no shift depends on: Al 2p3/2 at 72.7 eV from the Fermi level in aluminium (as given by Preobrajenski et al., 2021), with HSE06 made to match r²SCAN on AlCl3 gas instead; C 1s at 290.84 eV in CH4 gas (as given by Wang and Chong, 2025); O 1s at 539.9 eV in H2O gas (as given by Ozaki et al., 2016). ", "known_errors": "Our lab check was on OH, water and small molecules on oxides, half of them on TiO₂. r²SCAN missed 14 measured shifts between two lines of one element in one sample by 0.30 eV on average, or 11% of their mean size (HSE06 by 0.31 eV and PBEsol by 0.29 eV), and by 1.1 at most, and had the right sign in 14 of the 14 of 0.2 eV or more. It missed 4 distances between lines of unlike elements by 0.34 eV on average, or 0.16% (HSE06 by 0.26 eV and PBEsol by 0.53 eV), and by 0.5 at most. That met our own marks. It had no case like this one, with such a species on this sort of substrate, so these values' errors may be larger. The scale of Al is set in a metallic crystal, and carries over to other materials less well. On such scales r²SCAN's binding energies of gases were off from measurements by -0.1 to +0.1 eV for Sn, -1.2 to -0.3 eV for Ti, -1.1 to -0.3 eV for Cr, +0.3 to +0.4 eV for Fe and +0.2 to +0.9 eV for Co (at most 0.3%), and no other element was tested. A distance between such a line and another element's has that error too, and shifts between like compounds should be surer. On the molecules by which we chose the PAW files, r²SCAN's shifts differed on average from those of all-electron PySCF, whose whole core relaxes, by 0.15 eV for Al (6%; 6 molecules; 0.09 eV in the final-state part alone), 0.05 eV for C (1%; 10 molecules; 0.03 eV in the final-state part alone) and 0.03 eV for O (2%; 8 molecules; 0.05 eV in the final-state part alone). In tests on a few insulators and semiconductors, a line moved by 0.03 eV on average and 0.16 at most with the holes twice as far apart, at the same coverage (21 holes, in PBEsol); by 0.03 eV on average and 0.10 at most with a thicker slab (9 holes, in PBEsol); by 0.01 eV on average and 0.08 at most with a finer k-mesh (15 holes, in PBEsol); by 0.03 eV on average and 0.13 at most with a cutoff of 600 eV and exact projectors (9 holes, in r²SCAN). Between our thin slabs of one compound, the distance of the substrate's own lines from each other varies by up to about 0.4 eV (0.7 in SrTiO₃). No shift of a surface species from a free molecule was checked against measurements, and such a one also has the error of the face's vacuum level. The lines are for this coverage, and include the field of the species in the other cells. In three PBEsol tests outside metals, a quarter of the coverage moved a line by 0.14 to 0.37 eV, or 14 to 27% of the species' change to the vacuum level. A line also depends on its structure: bonds 0.02 Å shorter moved one molecule's Hf 4f by 0.22 eV.", "substrate": {"about": "Its own lines are of a hole on one atom near the clean slab's middle, which is only 5 Å under its outermost atoms, moved by their initial-state shifts to the mean of that element's atoms there.", "binding_energy_eV": {"Al 2p3/2": {"r²SCAN": 79.2, "HSE06": 79.16, "PBEsol": 78.93}, "O 1s": {"r²SCAN": 536.03, "HSE06": 535.99, "PBEsol": 536.04}}, "standard_deviation_of_those_atoms'_levels_in_r²SCAN_eV": {"Al": 0.38, "O": 0.44}, "electronic_permittivity_in_the_slab's_middle_in_r²SCAN": 2.8, "change_of_the_vacuum_level_from_the_clean_face's_in_r²SCAN_eV": 0.11}, "lines": [{"line": "Al 2p3/2", "atom": "Al1", "which_is": "Al in AlHMe2, bonded to H and 2 C, and to O of the surface", "atoms_like_it_with_itself": 1, "bond_lengths_ang": {"H": [1.64], "C": [1.97, 1.98], "surface O": [1.88]}, "height_over_the_clean_face's_outermost_heavy_atom_ang": 0.0, "binding_energy_eV": {"r²SCAN": 77.69, "HSE06": 77.62, "PBEsol": 77.57}, "shifts": [{"from": "the substrate's own line", "eV": {"r²SCAN": -1.51, "HSE06": -1.53, "PBEsol": -1.37}, "initial-state_part_in_r²SCAN_eV": -1.48, "final-state_part_in_r²SCAN_eV": -0.03}, {"from": "free AlHMe2's Al bonded to H and 2 C", "eV": {"r²SCAN": -2.12, "HSE06": -2.13, "PBEsol": -2.21}, "initial-state_part_in_r²SCAN_eV": -0.88, "final-state_part_in_r²SCAN_eV": -1.24}], "in_r²SCAN": {"bader_charge_without_and_with_the_hole_e": [2.31, 2.39], "species'_gain_of_bader_electrons_with_the_hole": 0.18, "correction_for_the_hole's_images_already_included_eV": 3.01}}, {"line": "C 1s", "atom": "C2", "which_is": "C in AlHMe2, bonded to 3 H and Al", "atoms_like_it_with_itself": 2, "bond_lengths_ang": {"H": [1.09, 1.1, 1.1], "Al": [1.97]}, "height_over_the_clean_face's_outermost_heavy_atom_ang": 0.9, "binding_energy_eV": {"r²SCAN": 288.22, "HSE06": 288.25, "PBEsol": 288.27}, "shifts": [{"from": "free AlHMe2's C bonded to 3 H and Al", "eV": {"r²SCAN": -1.44, "HSE06": -1.43, "PBEsol": -1.48}, "initial-state_part_in_r²SCAN_eV": -0.61, "final-state_part_in_r²SCAN_eV": -0.83}], "in_r²SCAN": {"bader_charge_without_and_with_the_hole_e": [-0.7, -1.35], "species'_gain_of_bader_electrons_with_the_hole": 0.08, "range_of_the_like_atoms'_initial-state_shifts_from_this_one_eV": [0.0, 0.22], "correction_for_the_hole's_images_already_included_eV": 3.12}}, {"line": "O 1s", "atom": "O3", "which_is": "surface O bonded to H and Al, and to Al of the species", "atoms_like_it_with_itself": 1, "bond_lengths_ang": {"H": [0.96], "Al": [1.82], "species Al": [1.88]}, "height_over_the_clean_face's_outermost_heavy_atom_ang": -0.2, "binding_energy_eV": {"r²SCAN": 538.07, "HSE06": 538.01, "PBEsol": 537.98}, "shifts": [{"from": "the substrate's own line", "eV": {"r²SCAN": 2.04, "HSE06": 2.02, "PBEsol": 1.94}, "initial-state_part_in_r²SCAN_eV": 1.08, "final-state_part_in_r²SCAN_eV": 0.96}], "in_r²SCAN": {"bader_charge_without_and_with_the_hole_e": [-1.57, -0.92], "correction_for_the_hole's_images_already_included_eV": 2.95}}, {"line": "O 1s", "atom": "O4", "which_is": "surface O bonded to H and 2 Al", "atoms_like_it_with_itself": 1, "bond_lengths_ang": {"H": [1.01], "Al": [1.79, 1.8]}, "hydrogen_bonds": ["donated to O, 1.64 Å from the H"], "height_over_the_clean_face's_outermost_heavy_atom_ang": -2.5, "binding_energy_eV": {"r²SCAN": 537.99, "HSE06": 537.97, "PBEsol": 537.88}, "shifts": [{"from": "the substrate's own line", "eV": {"r²SCAN": 1.96, "HSE06": 1.98, "PBEsol": 1.84}, "initial-state_part_in_r²SCAN_eV": 1.43, "final-state_part_in_r²SCAN_eV": 0.53}], "in_r²SCAN": {"bader_charge_without_and_with_the_hole_e": [-1.57, -0.92], "correction_for_the_hole's_images_already_included_eV": 2.68}}, {"line": "O 1s", "atom": "O5", "which_is": "surface O bonded to 3 Al", "atoms_like_it_with_itself": 1, "bond_lengths_ang": {"Al": [1.77, 1.8, 1.92]}, "hydrogen_bonds": ["accepted from O, 1.64 Å from the H"], "height_over_the_clean_face's_outermost_heavy_atom_ang": -2.9, "binding_energy_eV": {"r²SCAN": 535.9, "HSE06": 535.85, "PBEsol": 535.96}, "shifts": [{"from": "the substrate's own line", "eV": {"r²SCAN": -0.13, "HSE06": -0.14, "PBEsol": -0.08}, "initial-state_part_in_r²SCAN_eV": -0.2, "final-state_part_in_r²SCAN_eV": 0.07}], "in_r²SCAN": {"bader_charge_without_and_with_the_hole_e": [-1.64, -0.94], "correction_for_the_hole's_images_already_included_eV": 2.67}}], "agreement_of_the_functionals": {"shifts_whose_sign_they_agree_on": 5, "shifts_whose_sign_they_disagree_on": 0, "other_shifts_within_0.1_eV_of_zero_in_one_or_more": 1, "their_mean_span": "0.10 eV, or 7% of the shifts' mean size"}, "clean_face's_top_atoms'_binding_energies_in_r²SCAN_eV": ["O bonded to H and 2 Al, 1.3 Å deep: 537.32", "O bonded to H and 2 Al, 2.4 Å deep: 537.54", "Al bonded to 5 O, 1.4 Å deep: 79.40", "Al bonded to 5 O, 3.2 Å deep: 79.84", "O bonded to H and Al, 0.0 Å deep: 536.31", "O bonded to H and Al, 0.5 Å deep: 537.19", "O bonded to H and 3 Al, 2.9 Å deep: 537.35", "Al bonded to 6 O, 2.8 Å deep: 79.67", "O bonded to 3 Al, 2.8 Å deep: 535.97", "O bonded to 3 Al, 2.8 Å deep: 536.76", "Al bonded to 4 O, 3.0 Å deep: 79.31", "O bonded to 2 Al, 2.5 Å deep: 535.84"], "structure": {"about": "In Å, with z along the outward normal. The atoms with lines are numbered, and the rest of the species and the slab's nearest atoms follow.", "cell_ang": [[10.363, 0.0, 0.0], [-0.074, 10.699, 0.0], [0.0, 0.0, 24.0]], "atoms": ["Al1 0.00 0.00 0.00", "C2 1.41 1.11 0.82", "O3 -1.48 1.14 -0.20", "O4 1.26 2.36 -2.55", "O5 -1.16 1.53 -2.99", "H 0.32 -0.32 -1.58", "H 2.34 0.54 0.90", "H 1.16 1.43 1.84", "H 1.64 2.01 0.24", "C -0.60 -1.57 1.05", "H -1.56 -1.39 1.55", "H -0.68 -2.50 0.47", "H 0.12 -1.78 1.84", "H -1.37 2.00 0.20", "H 0.33 1.98 -2.47", "Al -1.97 3.01 -3.52", "Al 0.94 4.04 -3.05", "Al -0.88 -0.16 -3.56", "Al 2.18 1.18 -3.55", "Al -2.53 1.14 -1.70", "H -2.65 -2.49 0.21", "H -0.44 -3.56 -1.32", "O -2.29 -0.55 -2.39", "O -3.04 2.82 -1.96", "H 2.50 -1.82 -1.54", "O 0.98 0.11 -4.12", "O -0.76 4.17 -2.77", "O -1.93 -0.07 -5.11", "O 3.17 2.24 -4.53", "O -0.32 -1.84 -3.81", "O -3.27 -2.67 -0.51", "O -4.08 0.25 -1.05", "H 1.70 -4.08 -0.03", "O 1.86 -3.41 -0.68", "O -1.60 3.20 -5.38", "O 1.16 4.29 -4.78", "O 2.58 -2.00 -2.50"]}, "run_times": ["the ground state of a slab in VASP, in PBEsol and then r²SCAN and then HSE06, with its answer to a field (121 atoms): 532 s on 16 vCPUs (Intel Xeon).", "a core hole of a slab in VASP, in PBEsol and then r²SCAN and then HSE06, 5 runs (121 atoms): 398 to 530 s each on 16 vCPUs (AMD EPYC)."]}